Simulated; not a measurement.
{"fragment": "Al(dmap)", "formula": "AlC5H12NO", "abbreviations": {"dmap": "1-dimethylamino-2-propoxide, C5H12NO"}, "face": "θ-CuAl₂(101)", "about": "Part of a network of reactions for the thermal atomic layer deposition of CuAl2 on itself. The slab was cut from the crystal at rev-vdW-DF2's lattice (a = 6.044, c = 4.870 Å), and is 6.3 Å thick, with its lowest 42% of atoms held and Al and Cu outermost. In rev-vdW-DF2 its surface energy is 20% above that of the lowest face that was tried, (001), at chemical potentials midway between those of the film's equilibria with its two neighbouring solids. In rev-vdW-DF2's tests of this slab with Cl, CO and an adatom, a finer k-mesh than the energies' moved an energy of adsorption by up to 0.03 eV (2.5%), a wider cell (where the site was the same) by 0.01 eV (1.1%), and more held layers by 0.11 eV (10.4%), where the percentages are of those energies' mean size. By rev-vdW-DF2's static energies this ending would take up more Al even at the film's Al-poor limit, so a lone fragment here binds to a face that would probably be partly covered. The film is taken to be this form of the crystal, though it may grow in another, or be amorphous.", "method": "Plane-wave PAW DFT. rev-vdW-DF2 made the structures and vibrations, from starts that learned potentials proposed, and r²SCAN+rVV10, optB88-vdW and RPBE are single points on those structures. optB88-vdW is close kin to rev-vdW-DF2, so their agreement shows little, and RPBE has no dispersion, so it binds large fragments too weakly. A star marks what is adsorbed. Each fragment is alone in its cell on a clean face, where a film that grows is crowded and rough. Energies are electronic, with no zero-point energy unless they say so. The slab is Al48Cu24, with its lowest 30 atoms held, in a cell of 1.41 nm² by 25 Å, with a dipole correction. Its k-mesh is 2×2 shifted for structures and 3×3 shifted for energies, which are extrapolated from a Gaussian smearing of 0.2 eV. Each energy had a search for lower electronic states. rev-vdW-DF2's also tested for a magnet, and the other methods have spin only where it found one. Free molecules and solids were relaxed in rev-vdW-DF2 too, in cells and meshes of their own, and each method has one cutoff for them and the slab. Atoms count as bonded within 1.22 times the sum of their covalent radii plus 0.1 Å, and hollows of different stacking aren't told apart. Wavenumbers are with the slab held still, so by the reduced mass the stretch of a bond to one of its atoms is too low, by up to about half where that atom is much the lighter.", "search": "The learned potential PET-MAD relaxed 112 starts, which were made by docking it at random sites. It then tried 96 changes to the lowest. Another learned potential relaxed 144 more starts. DFT relaxed 3 of the proposed structures.", "known_errors": ["Against 9 binding energies of H, O and small molecules on Ru, Rh and Ir, derived from measurements, the mean absolute error was 0.33 eV (29% of the mean size) in rev-vdW-DF2, 0.49 (43%) in r²SCAN+rVV10, 0.33 (29%) in optB88-vdW and 0.29 (25%) in RPBE. In rev-vdW-DF2, all of them were too strong. RPBE's error is mostly that of NH₃ and two alkanes, which it binds too weakly or not at all. In rev-vdW-DF2, 7 differences between them of over 0.2 eV (0.61 on average) were 25% off, and 100% had the right sign. So rev-vdW-DF2 missed our pass mark (0.2 eV and 25%, with differences under 50% off and 85% right in sign). Trends between faces are barely tested. No measured case had a halogen, a precursor or a large ligand, or was on Mo or a compound.", "In all 26 whole reactions that were checked against tabulated enthalpies (of metal halides, carbonyls and RuO₄), all four methods put the way from the gaseous precursor to the film too far uphill, by a mean 1.6 to 1.9 eV a molecule (47% to 57% of the mean size). Their spread doesn't show this error, and how it's shared among the steps is unknown.", "A random 75 early fragments were searched again, about three times as hard and from another seed. In rev-vdW-DF2 that found a state over 0.1 eV lower (3% of a mean formation energy) in 6 of them, by at most 0.8 eV. The larger ones among them had had about 50 to 65 starts on PET-MAD, where later ones have 112."], "formation_energy_eV": {"reaction": "Al(solid) + 5 CH4(g) + H2O(g) + NH3(g) → Al(dmap)* + 6.5 H2(g)", "rev-vdW-DF2": 2.03, "r²SCAN+rVV10": 2.29, "optB88-vdW": 1.85, "RPBE": 4.32, "range": "2.47 eV, 94% of their mean size (0.44 eV without RPBE)", "signs": "agree"}, "in_rev-vdW-DF2": {"bonded": "Al to 4 Al and 1 Cu; O to 1 Al", "bonds_to_the_slab_Å": {"Al1–Cu(s)": [2.45], "Al1–Al(s)": [2.73, 2.73, 2.83, 3.11], "O8–Al(s)": [1.91]}, "own_bonds_Å": {"C2–C6": 1.52, "Al1–O8": 1.89, "C6–O8": 1.45, "C6–C9": 1.52, "Al1–N12": 2.11, "C9–N12": 1.49, "N12–C13": 1.48, "N12–C17": 1.49}, "bader_charge_e": 0.28, "bader_charges_e": {"Al1": 1.28, "C2": 0.02, "C6": 0.46, "O8": -1.45, "C9": 0.29, "N12": -1.12, "C13": 0.29, "C17": 0.27}, "work_function_eV": {"clean": 4.6, "with_it": 3.08}, "d_band_centre_of_the_bonded_atoms_when_clean_eV": -3.3, "largest_move_of_a_slab_atom_Å": 0.64, "poses_and_their_eV_above_it_on_the_structures_mesh": [["Al to 4 Al and 1 Cu; O to 1 Al", 0.0], ["Al to 4 Al and 1 Cu; O to 1 Al", 0.08]], "structure_Å": "Al1 0.00 0.00 0.89; C2 -1.40 -3.08 3.24; H3 -2.12 -3.67 2.67; H4 -0.40 -3.52 3.09; H5 -1.67 -3.15 4.31; C6 -1.41 -1.63 2.80; H7 -2.44 -1.22 2.88; O8 -1.01 -1.51 1.41; C9 -0.43 -0.78 3.59; H10 0.55 -1.28 3.60; H11 -0.77 -0.64 4.63; N12 -0.24 0.54 2.92; C13 0.95 1.23 3.48; H14 1.08 2.19 2.96; H15 0.82 1.40 4.56; H16 1.85 0.61 3.30; C17 -1.43 1.41 3.09; H18 -2.32 0.94 2.63; H19 -1.25 2.36 2.58; H20 -1.62 1.58 4.17; Al(s) 0.20 -0.27 -1.92; Al(s) -1.82 1.24 -0.72; Cu(s) 2.17 -0.32 -0.20; Al(s) 1.31 2.17 -0.12; Al(s) -2.09 -2.10 -0.05"}, "run_times": ["a search for a fragment's poses with the learned potential PET-MAD (92 atoms): 801 s on 16 vCPUs (Intel Xeon).", "relaxations with a learned potential, and not DFT (92 atoms): 41 s on one shared H100.", "rev-vdW-DF2 relaxation of a slab, 4 runs (72 to 92 atoms): 53 to 375 s each on 16 vCPUs (Intel Xeon).", "rev-vdW-DF2 single point on a slab, with a search for lower electronic states, 3 runs (72 to 92 atoms): 18 to 537 s each on 16 vCPUs (AMD EPYC, Intel Xeon).", "r²SCAN+rVV10 single point on a slab, with a search for lower electronic states, 2 runs (72 to 92 atoms): 322 to 337 s each on 16 vCPUs (Intel Xeon).", "optB88-vdW single point on a slab, with a search for lower electronic states, 2 runs (72 to 92 atoms): 32 to 59 s each on 16 vCPUs (AMD EPYC, Intel Xeon).", "RPBE single point on a slab, with a search for lower electronic states, 2 runs (72 to 92 atoms): 27 to 100 s each on 16 vCPUs (AMD EPYC, Intel Xeon).", "rev-vdW-DF2 force constants of an adsorbate by finite differences in the DFT code, 4 runs (92 atoms): 494 to 1,439 s each on 16 vCPUs (AMD EPYC, Intel Xeon)."]}